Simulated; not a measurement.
{"formula": "UNpZr2N4", "space_group": "P2/m", "property": "relaxed structure and formation energy", "method": {"name": "r²SCAN", "program": "dft", "known_error": "On compounds of Pa to Cm in our tests, with or without rVV10, it missed over 50 measured formation enthalpies by 0.07 to 0.08 eV per atom and 147 volumes by 2.2% on average."}, "notes": ["A learned potential took the relaxation's first steps, and DFT finished it. No distortion of lower symmetry was looked for, except any that an order of spins or orbitals brings, so the crystal may be unstable against one.", "The values with spin–orbit coupling rest on a further run, with no atom moved and the spins started along c. All the others leave it out. With Pa to Cm we haven't tested the coupling's effect on the formation energy against measurement, and it can differ much between functionals and between programs.", "The hull is built from a list of measured and predicted phases of these elements, in the same method. Most of those were relaxed by a learned potential and then loosely by DFT, which in a few left the potential's cell as it was.", "In our tests the cohesive energies of 22 transition metals missed by 0.4 eV per atom on average, and a compound carries its elements' errors in proportion.", "In our tests the cohesive energies of Th to Cm missed by up to 1 eV per atom.", "The states at the Fermi level are averaged over about 0.1 eV.", "A label such as Zr1 counts that element's sites, in the structure's order.", "Our list of phases has no other structure of this formula, so none was compared.", "A partly filled 5f shell has several states in r²SCAN, and a calculation can end in one that is up to 0.1 eV per atom above the lowest, with another gap and another ranking of the magnetic orders. In our tests, r²SCAN's volumes for metals with moments on uranium, plutonium or americium ran from 6% too small to 15% too large. In our tests against measurement, r²SCAN bound U₂N₃ too strongly, by 0.12 to 0.15 eV per atom, though it had UN's formation energy right.", "The moments on uranium and neptunium are the spins alone, without the orbital moment, which opposes the spin and is usually as large or larger. The real moments on uranium and neptunium, and their order, may be quite different, and in many such metals they vanish.", "Uranium and neptunium have no stable isotopes, so this crystal is radioactive.", "DFT can miss strong correlation in the 5f bands of uranium and neptunium, so the real states at the Fermi level may be quite different.", "r²SCAN can give a metal moments that are too large, or that the real one lacks, and can choose the wrong order."], "values": {"formation_energy_eV_per_atom": -1.794, "energy_above_hull_meV_per_atom": 0, "cohesive_energy_eV_per_atom": 6.84, "band_gap_eV": 0.0, "states_at_fermi_level_per_eV_per_atom": 0.42, "unenhanced_sommerfeld_coefficient_mJ_per_K2_per_mol_of_atoms": 1.0, "density_g_per_cm3": 11.09, "volume_Å3_per_atom": 13.36, "magnetic_order": "ferromagnetic", "kind_of_order_is_decided_in_this_method": true, "net_moment_μB_per_formula_unit": 5.33, "formation_energy_with_spin_orbit_eV_per_atom": -1.8, "band_gap_with_spin_orbit_eV": 0.0, "states_at_fermi_level_with_spin_orbit_per_eV_per_atom": 0.44, "dimensions_of_bonding": 3, "is_polar": false, "nearest_neighbours_Å": {"Zr–N": 2.28, "U–N": 2.44, "Np–N": 2.46}, "neighbours": {"U": "6 N at 2.44 Å, 4 Np at 3.31 Å, 2 U at 3.31 Å and 6 Zr (2 at 3.40 and 4 at 3.41 Å) [UN₆ octahedron, angles 84 to 96°]", "Np": "6 N (4 at 2.46 and 2 at 2.47 Å), 4 U at 3.31 Å, 2 Np at 3.31 Å and 6 Zr (2 at 3.40 and 4 at 3.41 Å) [NpN₆ octahedron, angles 85 to 95°]", "Zr1": "6 N (2 at 2.28 and 4 at 2.29 Å), 6 Zr at 3.31 Å, 2 Np at 3.40 Å and 4 U at 3.41 Å [ZrN₆ octahedron]", "Zr2": "6 N at 2.31 Å, 6 Zr at 3.31 Å, 2 U at 3.40 Å and 4 Np at 3.41 Å [ZrN₆ octahedron]", "N1": "3 Zr (2 at 2.29 and 1 at 2.31 Å), 1 U at 2.44 Å and 2 Np at 2.46 Å", "N2": "3 Zr (1 at 2.28 and 2 at 2.31 Å), 2 U at 2.44 Å and 1 Np at 2.47 Å"}, "lowest_mixture_of_other_formulas": [{"formula": "NpZrN2", "space_group": "R-3m", "share_of_atoms": 0.5, "formation_energy_eV_per_atom": -1.798, "structure_is_by_analogy": true}, {"formula": "UZrN2", "space_group": "R-3m", "share_of_atoms": 0.5, "formation_energy_eV_per_atom": -1.786, "structure_is_from": "the Materials Project"}], "energy_above_that_mixture_meV_per_atom": -2}, "structure": {"cell": {"a": 5.725, "b": 3.312, "c": 5.953, "beta": 108.81}, "sites": [["U", "1a", 0, 0, 0], ["Np", "1e", 0.5, 0.5, 0], ["Zr", "1f", 0, 0.5, 0.5], ["Zr", "1g", 0.5, 0, 0.5], ["N", "2m", 0.2388, 0, 0.7262], ["N", "2n", 0.2535, 0.5, 0.2728]], "relaxed_in": "r²SCAN", "before_relaxation": {"source": "a calculated one from the Alexandria database", "space_group": "P2/m", "cell": {"a": 5.772, "b": 3.336, "c": 5.854, "beta": 109.2}, "sites": [["U", "1a", 0, 0, 0], ["Np", "1e", 0.5, 0.5, 0], ["Zr", "1f", 0, 0.5, 0.5], ["Zr", "1g", 0.5, 0, 0.5], ["N", "2m", 0.2429, 0, 0.7389], ["N", "2n", 0.2501, 0.5, 0.2609]]}}, "notes_on_the_results": {"notes": ["Through its 6 N, U shares edges with 2 U, 4 Np and 6 Zr, and corners with 6 Zr. Through its 6 N, Np shares edges with 4 U, 2 Np and 6 Zr, and corners with 6 Zr. Through its 6 N, Zr1 shares edges with 4 U, 2 Np and 6 Zr, and corners with 6 Np. Through its 6 N, Zr2 shares edges with 2 U, 4 Np and 6 Zr, and corners with 6 U.", "The formation energy is relative to α-U, α-Np, ω-Zr (lower in r²SCAN than its usual form) and N₂ molecules."]}, "run_times": {"relaxation_and_ground_state": ["The learned potential PET-OMat, first guess at the structure, which DFT may not use (8 atoms): 11 s on 4 vCPUs (AMD EPYC).", "r²SCAN single point, 8 runs (8 atoms): from 29 s (324 k-points, light settings) to 88 s (324 k-points, spin-polarised, light settings) on 4 vCPUs (Intel Xeon), summing to 8.3 min.", "r²SCAN single point, 11 runs (spin-polarised): from 23 s (16 atoms, 162 k-points, light settings) to 8.4 min (8 atoms, 864 k-points) on 16 vCPUs, summing to 23 min.", "r²SCAN relaxation, 4 runs (spin-polarised): from 2.1 min (8 atoms, 384 k-points, 7 steps) to 7.0 min (16 atoms, 210 k-points, 7 steps) on 16 vCPUs (Intel Xeon), summing to 16 min.", "r²SCAN single point with band energies (8 atoms, 864 k-points, bands at 570 k-points, spin-polarised): 1.7 min on 16 vCPUs (Intel Xeon).", "r²SCAN single point with density of states (8 atoms, 180 k-points, 1,440-point k-mesh for the density of states, spin-polarised): 32 s on 16 vCPUs (Intel Xeon).", "r²SCAN+SOC single point with density of states (8 atoms, 180 k-points, 1,440-point k-mesh for the density of states): 2.8 min on 16 vCPUs (Intel Xeon).", "Together these used 12 vCPU-hours."]}}